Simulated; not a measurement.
{"formula": "La2CuInSe5", "space_group": "Pnma", "property": "band gap", "method": {"name": "HSE06, without phonons or spin–orbit coupling, but for the values that name the coupling", "program": "dft", "known_error": "In our tests on 80 compounds of Cu or Ag, HSE06 missed the measured gap by 0.35 eV on average, and was usually too narrow."}, "values": {"band_gap_eV": 1.33, "gap_type": "direct", "valence_top_at": "Γ", "conduction_bottom_at": "Γ", "least_direct_gap_eV": 1.33, "band_gap_with_spin_orbit_eV": 1.31}, "structure": {"cell": {"a": 12.188, "b": 4.121, "c": 17.594}, "sites": [["La", "4c", 0.0204, 0.25, 0.178], ["La", "4c", 0.3629, 0.25, 0.0933], ["Cu", "4c", 0.4244, 0.25, 0.498], ["In", "4c", 0.3083, 0.25, 0.8616], ["Se", "4c", 0.0148, 0.25, 0.6944], ["Se", "4c", 0.1022, 0.25, 0.9249], ["Se", "4c", 0.1098, 0.25, 0.4625], ["Se", "4c", 0.2585, 0.25, 0.2723], ["Se", "4c", 0.319, 0.25, 0.6133]], "relaxed_in": "r²SCAN", "starting_structure": "a measured one from the Crystallography Open Database"}, "ground_state": {"method": "r²SCAN", "program": "dft", "energy_above_hull_meV_per_atom": 0, "band_gap_eV": 0.79, "magnetic_order": "none"}, "notes_on_the_results": {"notes": ["The gap with spin–orbit coupling is HSE06's, less the 0.02 eV that the coupling takes from the gap in r²SCAN on this structure."]}, "run_times": {"this_property": ["HSE06 single point with band energies (36 atoms, 10 k-points, bands at 6 k-points): 1.7 min on 32 vCPUs (AMD EPYC).", "r²SCAN+SOC single point with band energies (36 atoms, 20 k-points, with a search for the band edges over many further k-points): 2.3 min on 16 vCPUs (AMD EPYC).", "Together these used 91 vCPU-minutes.", "Of these, the runs added for a study of the band edges with spin–orbit coupling (methods run: r²SCAN+SOC) used 37 vCPU-minutes.", "A calculation may also rest on runs that weren't added for it."]}}